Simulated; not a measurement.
{"formula": "Ba3Ga2N4", "space_group": "Pnna", "property": "Seebeck coefficient against doping and temperature", "of": {"carriers": "electrons"}, "method": {"name": "Boltzmann equation at a constant relaxation time, on HSE06's bands with spin–orbit coupling, as our own script fitted them to its levels and r²SCAN's", "program": "The DFT code and BoltzTraP2 26.3.1", "known_error": "In our only tests with gaps over 1 eV in r²SCAN, on three oxides and TiCoSb, whose gaps reach 2.2 eV, it fell short of all 14 measured coefficients, typically by a third. Our checks add no k-points between the lines that a note describes, so a value can occasionally be off by several times what they show, above all where many bands cross near an edge, as in a supercell."}, "notes": ["Each mass is that of one parabolic band with as many electrons and the same conductivity or Seebeck coefficient.", "The values without an axis are for grains of all orientations side by side.", "While one sign of carrier conducts, the coefficient depends on how the relaxation time changes with energy, and not on its length. The second set of values has scattering in proportion to the density of states, which in doped crystals missed measurements by more, nearly always falling short, and sometimes had the wrong sign.", "The highest power factor is sought among the dopings of 10¹⁷ to 10²¹ per cm³ that give the coefficient the carriers' own sign, and leave the Fermi level within 0.5 eV of the gap.", "Doping only moves the Fermi level in the static crystal's bands, which is crude at 10²¹ per cm³. Phonon drag and polarons are left out, and whether the crystal can be so doped or so heated isn't calculated.", "The remaining notes are on the crystal's structure and ground state.", "The gap in r²SCAN is typically 20 to 30% too narrow, by our tests."], "caution": "Some of these results are doubtful; see the notes after them.", "values": {"net_doping_per_cm3": [1e+18, 1e+19, 1e+20, 1e+21], "seebeck_coefficient_microvolt_per_K": {"300 K": [-369, -183, -55, null], "600 K": [-462, -269, -106, null], "900 K": [-520, -324, -147, null]}, "seebeck_coefficient_with_scattering_by_density_of_states_microvolt_per_K": {"300 K": [-320, -138, -25, null], "600 K": [-406, -214, -57, null], "900 K": [-458, -263, -88, null]}, "seebeck_coefficient_by_axis_microvolt_per_K": {"a": {"300 K": [-368, -182, -53, null], "600 K": [-460, -266, -103, null], "900 K": [-516, -320, -144, null]}, "b": {"300 K": [-371, -184, -58, null], "600 K": [-467, -273, -112, null], "900 K": [-527, -331, -155, null]}, "c": {"300 K": [-368, -181, -52, null], "600 K": [-458, -264, -100, null], "900 K": [-512, -316, -136, null]}}, "conductivity_over_relaxation_time_1e18_per_ohm_m_s": {"300 K": [0.074, 0.72, 6.2, null], "600 K": [0.068, 0.67, 5.9, null], "900 K": [0.061, 0.6, 5.4, null]}, "conductivity_over_relaxation_time_by_axis_1e18_per_ohm_m_s": {"a": {"300 K": [0.048, 0.47, 3.9, null], "600 K": [0.043, 0.42, 3.7, null], "900 K": [0.038, 0.38, 3.3, null]}, "b": {"300 K": [0.099, 0.97, 8.7, null], "600 K": [0.093, 0.92, 8.4, null], "900 K": [0.086, 0.85, 7.9, null]}, "c": {"300 K": [0.074, 0.72, 6.0, null], "600 K": [0.067, 0.65, 5.6, null], "900 K": [0.058, 0.57, 5.0, null]}}, "fermi_level_above_the_conduction_band_bottom_eV": {"300 K": [-0.04, 0.03, 0.18, null], "600 K": [-0.15, -0.02, 0.17, null], "900 K": [-0.28, -0.09, 0.14, null]}, "conductivity_mass_in_electron_masses": {"300 K": [0.38, 0.39, 0.46, null], "600 K": [0.42, 0.42, 0.48, null], "900 K": [0.46, 0.47, 0.52, null]}, "seebeck_mass_in_electron_masses": {"300 K": [0.38, 0.38, 0.4, null], "600 K": [0.39, 0.4, 0.42, null], "900 K": [0.41, 0.41, 0.43, null]}, "highest_power_factor_over_relaxation_time_1e10_W_per_m_K2_s": {"300 K": 2.6, "600 K": 6.9, "900 K": 12}, "doping_at_that_power_factor_per_cm3": {"300 K": 2e+19, "600 K": 6e+19, "900 K": 1e+20}, "seebeck_coefficient_at_that_power_factor_microvolt_per_K": {"300 K": -132, "600 K": -138, "900 K": -150}, "gap_of_these_bands_eV": 2.62}, "structure": {"cell": {"a": 6.209, "b": 10.491, "c": 10.063}, "sites": [["Ba", "4c", 0.25, 0, 0.094], ["Ba", "8e", 0.1103, 0.1557, 0.413], ["Ga", "4c", 0.25, 0, 0.7701], ["Ga", "4d", 0.6638, 0.25, 0.25], ["N", "8e", 0.0217, 0.0963, 0.6716], ["N", "8e", 0.1406, 0.647, 0.6282]], "relaxed_in": "r²SCAN", "starting_structure": "a measured one from the Crystallography Open Database"}, "ground_state": {"method": "r²SCAN", "program": "dft", "energy_above_hull_meV_per_atom": 0, "magnetic_order": "none"}, "notes_on_the_results": {"notes": ["The bands are r²SCAN's, corrected by a fit to HSE06's own levels at 35 k-points. Near the edges the fit misses a point that is left out of it by about 5 meV, on average.", "The bands have a gap of 2.62 eV, against a gap of 2.03 eV in r²SCAN with spin–orbit coupling.", "Within 0.3 eV of their bottom, the conduction bands have minima at Γ (one valley).", "The sums count the calculated bands' states within 1.2 eV of the band edges, with BoltzTraP2's limit on the Fermi function's argument (fd._FD_XMAX) set to 60. For the second set, our script finds the mean squared velocity at each energy in bins of 0.005 meV, on up to eight randomly shifted k-meshes.", "BoltzTraP2 interpolated the bands from 450 k-points that symmetry leaves distinct, and misses further points near the edges by about 2 meV. The crystal's lattice planes lie up to 10.5 Å apart, so each k-point near a band edge was put on a line of 16 across the zone, at right angles to those planes. As a check, the sums were repeated with lines of half as many, and with a Fourier series that is smoother from one line to the next, each time with other random shifts. That changes the given tables of Seebeck coefficients and conductivities by 2% or less, with a coefficient's size taken as at least 86 μV/K and at most 500.", "A null Seebeck coefficient at one doping is where the Fermi level would lie over 0.5 eV beyond the gap, which wasn't calculated."]}, "run_times": {"this_property": ["r²SCAN+SOC single point with band energies, 7 runs (36 atoms, 16 k-points): from 30 s (bands at 5 k-points) to 75 s (bands at 39 k-points) on 16 vCPUs (AMD EPYC), summing to 6.8 min.", "Gaussian-process model of a hybrid's correction to the bands, 3 runs: 1 to 2 s each on 4 vCPUs (Intel Xeon), summing to 4 s.", "HSE06+SOC single point with band energies, 5 runs (36 atoms, 8 k-points, bands at 6 k-points, light settings): 4.0 to 8.5 min each on 16 vCPUs, summing to 29 min.", "r²SCAN+SOC single point with band energies, 7 runs (36 atoms, 16 k-points): from 2.4 min to 5.6 min (both of those: bands at 49 k-points) on 16 vCPUs (Intel Xeon), summing to 25 min.", "BoltzTraP2, band interpolation and Boltzmann transport, 3 runs (36 atoms, 29 bands): from 13 s (450 irreducible k-points) to 23 s (238 irreducible k-points) on 4 vCPUs (AMD EPYC), summing to 59 s.", "BoltzTraP2, band interpolation and search for valleys (36 atoms, 29 bands, 114 irreducible k-points): 2 s on 4 vCPUs (AMD EPYC).", "Together these used 16 vCPU-hours."]}}